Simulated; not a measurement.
{"reaction": "HfCl3(OMe) → HfHCl3 + HCHO", "what": "β-Hydride elimination from OMe in trichloro(methoxo)hafnium, in the gas", "ligands": {"OMe": "methoxo"}, "about": "Each species is calculated as one uncharged molecule in vacuum, in its lowest form found, whatever its form in a real solid, liquid or vapour. Molecules are chosen to fill series, and some have never been made.", "series": ["β-Hydride elimination from OMe in MCl3(OMe), in the gas", "β-Hydride elimination from X in HfCl3X, in the gas", "β-Hydride elimination from OMe in Hf(OMe)Z3, in the gas"], "method": {"program": "The DFT code, in Gaussian basis sets, with all electrons and scalar relativity (X2C).", "structures": "Shapes, conformers and spins were searched with the learned potential OrbMol-v2. The lowest few of each spin were then relaxed in PBE0-D3(BJ), which also gave the harmonic vibrations. That used x2c-TZVPPall on C and H, and the energies' basis on other atoms.", "energies": "Single points on those structures, each with a search for lower electronic states, in x2c-TZVPPall (quadruple zeta from K on) with added diffuse functions, and with no counterpoise correction. Open shells are unrestricted, and so is a singlet where that lowers it. Each species has the spin that is lowest in ωB97M-V, which is the main method. ωB97M(2) is a double hybrid.", "CCSD(T)": "On restricted Hartree–Fock orbitals, in x2c-TZVPPall, plus MP2's change on going to x2c-QZVPPall with added diffuse functions. Hf to Hg instead have cc-pwCVTZ-PP and cc-pwCVQZ-PP, with core potentials. The valence is correlated, with any shells just under it, and the rest is frozen. It isn't extrapolated to a complete basis.", "thermal_terms": "An ideal gas at 1 bar, of rigid rotors with PBE0-D3(BJ)'s unscaled harmonic vibrations. The entropy of modes under about 100 cm⁻¹ is damped by Grimme's formula. Only one conformer counts, so entropies and free energies of floppy molecules are rough. All the methods share these terms, and the spin–orbit shift.", "charges_and_bond_orders": "Intrinsic charges and spin populations come from the DFT code's own form of intrinsic atomic orbitals, and bond orders are Wiberg–Mayer indices in similar orbitals.", "spin_orbit_coupling": "Its shift is that of self-consistent two-component PBE0, in a triple-zeta basis with spin–orbit core potentials on heavy atoms. A light degenerate radical has its first-order lowering instead, and a free F, Cl or Br atom has its hydride's shift plus that lowering (an atom's from the DFT code's built-in PBE atom)."}, "check_against_measurements": "This kind of step is unchecked, as the check had no such case. On 16 measured enthalpies of reductive elimination (of H2, CH4, SiH4 or a halogen, mostly from groups 13 and 14), ωB97M-V is off by a mean of 11 kJ/mol (3.7%), and passes the marks that were set beforehand.", "check_of_the_search": "Of 139 random reactions that were searched again, with 2.5 times the effort and other random starts, 0 of 263 species and 2 of 32 saddles came out over 4 kJ/mol lower. The largest fall in a barrier was 41 kJ/mol (13%). The reaction enthalpies moved by a mean of 0.1 kJ/mol (0.04%). That leaves out 1 whose repeat hadn't ended.", "products_less_reactants": {"enthalpy_at_298_K_kJ_per_mol": {"ωB97M-V": 285.1, "PBE0-D3(BJ)": 295.4, "r²SCAN-D4": 298.0, "ωB97M(2)": 290.5, "CCSD(T)": 295.4}, "agreement": "The 5 values agree on its sign. They span 13 kJ/mol, or 5% of ωB97M-V's.", "its_parts_kJ_per_mol": {"ωB97M-V electronic energy": 307.5, "spin–orbit shift": -0.4, "PBE0-D3(BJ) zero-point energy": -23.0, "heating to 298 K": 1.0}, "PBE0-D3(BJ)_entropy_at_298_K_J_per_mol_K": 152, "ωB97M-V_Gibbs_energy_at_1_bar_kJ_per_mol": {"298 K": 240, "500 K": 207, "700 K": 173}, "D3(BJ)_dispersion's_part_of_PBE0's_value_kJ_per_mol": 6.2}, "barrier": {"path": "One step, in the reactant's spin, in which a hydrogen moves from the ligand's β carbon to the centre, through a four-membered ring. No other mechanism was searched, and one may be faster.", "search": "It's the lowest found in 16 tries with the learned potential OrbMol-v2, refined in PBE0-D3(BJ). It was followed downhill to both sides in PBE0-D3(BJ) too.", "check_against_measurements": "This reaction counts as unchecked, as the check had too few cases like it. A check on 9 measured activation energies (of β-hydride elimination from alkyls of B, Al and Ga, and of the decay of SiH4, Si2H6 and GeH4) missed its marks, as only 5 gave a saddle in PBE0. With ωB97M-V added for such saddles, 9 of the same cases give one, and ωB97M-V is off by a mean of 10 kJ/mol (6.3%), and most on Si2H6, whose saddle lies under its products. Its changes between like molecules are 83% off, and too few are clear for a verdict.", "notes": ["In enthalpy the saddle lies below the separate products, so parting those takes more than this barrier."], "from_the_separate_reactants_to_the_saddle_without_tunnelling": {"enthalpy_at_298_K_kJ_per_mol": {"ωB97M-V": 247.6, "PBE0-D3(BJ)": 259.0, "r²SCAN-D4": 256.4, "ωB97M(2)": 251.5, "CCSD(T)": 258.1}, "agreement": "The 5 values agree on its sign. They span 11 kJ/mol, or 5% of ωB97M-V's.", "its_parts_kJ_per_mol": {"ωB97M-V electronic energy": 265.3, "spin–orbit shift": 0.0, "PBE0-D3(BJ) zero-point energy": -16.3, "heating to 298 K": -1.3}, "PBE0-D3(BJ)_entropy_at_298_K_J_per_mol_K": 3, "ωB97M-V_Gibbs_energy_at_1_bar_kJ_per_mol": {"298 K": 247, "500 K": 245, "700 K": 242}, "D3(BJ)_dispersion's_part_of_PBE0's_value_kJ_per_mol": -2.8}, "saddle_in_PBE0-D3(BJ)": {"imaginary_wavenumber_cm⁻¹": 287, "breaking": [{"bond": "C–H", "length_Å": 2.327, "order": 0.07}, {"bond": "Hf–O", "length_Å": 2.299, "order": 0.3}], "forming": [{"bond": "Hf–H", "length_Å": 1.855, "order": 0.74}], "moving_hydrogen's_intrinsic_charge_e": -0.31, "centre's_intrinsic_charge_e": 1.21, "atoms_Å": "Hf 0.000 0.000 0.000; Cl 1.925 -0.204 -1.298; Cl 0.404 1.967 1.153; Cl -0.522 -1.458 1.743; C -2.018 -1.352 -1.634; O -0.850 -1.613 -1.400; H -1.505 0.751 -0.781; H -2.759 -1.227 -0.835; H -2.376 -1.305 -2.672"}}, "rates": {"method": "Transition-state theory for this one path, with no tunnelling or recrossing. It's capped where the step or its reverse would outrun the collisions of hard spheres 5 Å across. It's the forward rate alone, in the high-pressure limit, so a small molecule at a reactor's pressure can be far slower, and a surface far faster. The rates aren't checked against measurements, and an error of 10 kJ/mol changes one 8-fold at 300 °C. The methods share their entropies, whose error can be tenfold too, and isn't in the spread.", "200 °C": {"log10_of_the_rate_per_s": {"ωB97M-V": -14.0, "PBE0-D3(BJ)": -15.3, "r²SCAN-D4": -15.0, "ωB97M(2)": -14.5, "CCSD(T)": -15.2}, "spread_across_methods_in_powers_of_ten": 1.3, "in_ωB97M-V": {"set_by": "the saddle", "ΔH_kJ_per_mol": 248, "log10_of_the_prefactor_of_exp(−ΔH/RT)_per_s": 13.3}}, "300 °C": {"log10_of_the_rate_per_s": {"ωB97M-V": -9.1, "PBE0-D3(BJ)": -10.2, "r²SCAN-D4": -9.9, "ωB97M(2)": -9.5, "CCSD(T)": -10.1}, "spread_across_methods_in_powers_of_ten": 1.0, "in_ωB97M-V": {"set_by": "the saddle", "ΔH_kJ_per_mol": 247, "log10_of_the_prefactor_of_exp(−ΔH/RT)_per_s": 13.4}}, "400 °C": {"log10_of_the_rate_per_s": {"ωB97M-V": -5.7, "PBE0-D3(BJ)": -6.5, "r²SCAN-D4": -6.4, "ωB97M(2)": -6.0, "CCSD(T)": -6.5}, "spread_across_methods_in_powers_of_ten": 0.9, "in_ωB97M-V": {"set_by": "the saddle", "ΔH_kJ_per_mol": 247, "log10_of_the_prefactor_of_exp(−ΔH/RT)_per_s": 13.5}}}, "species": [{"species": "HfCl3(OMe)", "name": "trichloro(methoxo)hafnium", "formula": "CH3Cl3HfO", "spin": "singlet", "starts_relaxed": {"by the learned potential": 16, "by DFT, until clearly higher": 1}, "in_PBE0-D3(BJ)": {"bonds_to_the_centre": [{"ligand": "Cl", "count": 3, "distances_Å": {"Hf–Cl": 2.326}, "bond_order": 1.0, "relaxed_force_constant_N_per_m": 244, "ligand's_intrinsic_charge_e": -0.36}, {"ligand": "OMe", "count": 1, "distances_Å": {"Hf–O": 1.86}, "bond_order": 1.16, "relaxed_force_constant_N_per_m": 502, "ligand's_intrinsic_charge_e": -0.25}], "angles_degrees": {"Cl–Hf–Cl": [110, 111], "Cl–Hf–O": [108, 109]}, "centre's_charge_e": {"intrinsic": 1.33, "Bader": 2.5}, "dipole_moment_D": 3.25, "highest_filled_level_eV": -9.13, "orbital_gap_eV": 7.85, "zero_point_energy_kJ_per_mol": 118.8, "entropy_at_298_K_J_per_mol_K": 417, "strongest_harmonic_infrared_bands_[cm⁻¹,km/mol]": [[384, 181], [527, 33], [1232, 493], [3040, 66], [3121, 32]], "atoms_Å": "Hf 0.000 0.000 0.000; Cl 1.898 -0.433 -1.273; Cl -0.044 2.225 0.674; Cl -0.077 -1.409 1.849; C -2.625 -0.569 -1.841; O -1.499 -0.324 -1.052; H -3.245 0.328 -1.890; H -3.209 -1.384 -1.410; H -2.317 -0.846 -2.851"}}, {"species": "HfHCl3", "name": "trichlorohydridohafnium", "formula": "HCl3Hf", "spin": "singlet", "starts_relaxed": {"by the learned potential": 16, "by DFT, until clearly higher": 3}, "in_PBE0-D3(BJ)": {"bonds_to_the_centre": [{"ligand": "H", "count": 1, "distances_Å": {"Hf–H": 1.811}, "bond_order": 0.86, "relaxed_force_constant_N_per_m": 187, "ligand's_intrinsic_charge_e": -0.29}, {"ligand": "Cl", "count": 3, "distances_Å": {"Hf–Cl": 2.302}, "bond_order": 1.09, "relaxed_force_constant_N_per_m": 259, "ligand's_intrinsic_charge_e": -0.31}], "angles_degrees": {"Cl–Hf–Cl": [113], "Cl–Hf–H": [105]}, "centre's_charge_e": {"intrinsic": 1.22, "Bader": 2.36}, "dipole_moment_D": 0.23, "highest_filled_level_eV": -9.23, "orbital_gap_eV": 7.09, "zero_point_energy_kJ_per_mol": 25.6, "entropy_at_298_K_J_per_mol_K": 350, "strongest_harmonic_infrared_bands_[cm⁻¹,km/mol]": [[384, 103], [529, 183], [1800, 208]], "atoms_Å": "Hf 0.000 0.000 0.000; H 1.319 -0.988 -0.750; Cl 0.841 2.140 0.123; Cl -0.373 -0.956 2.061; Cl -1.790 -0.197 -1.434"}}, {"species": "HCHO", "name": "formaldehyde", "formula": "CH2O", "smiles": "C=O", "spin": "singlet"}], "run_times": ["search over shapes, conformers and spins, with the learned potential OrbMol-v2, 3 runs (4 to 9 atoms): 12 to 37 s each on 4 vCPUs (AMD EPYC, Intel Xeon).", "PBE0-D3(BJ) relaxations and vibrations, in the DFT code (9 atoms): 167 s on 8 vCPUs (AMD EPYC).", "single points in four functionals, with PBE0's charges and bond orders, in the DFT code, 2 runs (9 atoms): 55 to 83 s each on 8 vCPUs (AMD EPYC).", "PBE0-D3(BJ) relaxations and vibrations, in the DFT code, 2 runs (4 to 5 atoms): 8 to 387 s each on 4 vCPUs (AMD EPYC).", "single points in four functionals, with PBE0's charges and bond orders, in the DFT code, 2 runs (4 to 5 atoms): 11 to 98 s each on 4 vCPUs (AMD EPYC).", "PBE0 single points without and with spin–orbit coupling, in the DFT code, 4 runs (4 to 9 atoms): 3 to 19 s each on 4 vCPUs (AMD EPYC).", "CCSD(T) in a triple-zeta basis, and MP2 in a quadruple-zeta one, in the DFT code, 3 runs (5 to 9 atoms): 28 to 101 s each on 16 vCPUs (AMD EPYC).", "CCSD(T) in a triple-zeta basis, and MP2 in a quadruple-zeta one, in the DFT code (4 atoms): 4 s on 4 vCPUs (AMD EPYC).", "search for the saddle point, with the learned potential OrbMol-v2 (9 atoms): 107 s on 4 vCPUs (AMD EPYC).", "PBE0-D3(BJ) saddle search and vibrations, in the DFT code (9 atoms): 713 s on 8 vCPUs (AMD EPYC)."]}